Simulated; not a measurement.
{"formula": "CaMgSnAs2", "space_group": "Cmc2_1", "property": "electric field gradients and quadrupole couplings", "method": {"name": "r²SCAN+rVV10", "program": "dft", "known_error": "In our tests on 74 crystals, 83 quadrupole couplings of various elements lay typically 10% from the measured ones, and within 25% four times in five, though small ones can be far off."}, "notes": ["The gradients are for atoms at rest. Vzz is the tensor's principal value of largest size. A coupling is the size of eQVzz/h, for the isotope's tabulated quadrupole moment Q (Stone, IAEA, INDC(NDS)-0833, 2021). A site's number counts its element's sites in the structure's order.", "Spin–orbit coupling is left out, which can move the gradients at and beside Sn. In our tests it moved some heavy elements' by next to nothing, and Bi's in Bi₂Se₃ by over half."], "caution": "Some of these results are doubtful; see the notes after them.", "structure": {"cell": {"a": 4.16, "b": 14.553, "c": 8.519}, "sites": [["Ca", "4a", 0, 0.1733, 0], ["Mg", "4a", 0, 0.4027, 0.18], ["Sn", "4a", 0, 0.09, 0.3652], ["As", "4a", 0, 0.2018, 0.6296], ["As", "4a", 0, 0.4749, 0.4593]], "relaxed_in": "r²SCAN+rVV10", "starting_structure": "a calculated one from the Open Quantum Materials Database"}, "values": {"sites": {"Ca": {"Vzz_1e21_V_per_m2": 1.93, "asymmetry": 0.04, "isotope": "43Ca", "quadrupole_coupling_size_MHz": 1.91, "highest_NQR_line_MHz": 0.409}, "Mg": {"Vzz_1e21_V_per_m2": 0.24, "asymmetry": 0.99, "isotope": "25Mg", "quadrupole_coupling_size_MHz": 1.14, "highest_NQR_line_MHz": 0.301}, "Sn": {"Vzz_1e21_V_per_m2": -15.1, "asymmetry": 0.2}, "As1": {"Vzz_1e21_V_per_m2": 17.2, "asymmetry": 0.01, "Vzz_axis": "towards a neighbouring Sn", "isotope": "75As", "quadrupole_coupling_size_MHz": 129, "highest_NQR_line_MHz": 64.5}, "As2": {"Vzz_1e21_V_per_m2": -12.5, "asymmetry": 0.49, "Vzz_axis": "towards a neighbouring Mg", "isotope": "75As", "quadrupole_coupling_size_MHz": 93.9, "highest_NQR_line_MHz": 48.8}}}, "ground_state": {"method": "r²SCAN+rVV10", "program": "dft", "energy_above_hull_meV_per_atom": 89, "magnetic_order": "none"}, "notes_on_the_results": {"notes": ["By Löwdin's projections, As1's p orbital along the axis of Vzz holds 1.23 electrons, and the two across it 1.58 each on average; As2's p orbital along the axis of Vzz holds 1.63 electrons, and the two across it 1.31 each on average. These counts move charge from anions to cations, so they compare only between sites with like neighbours, and to about 0.03 electron. In our tests such counts followed large changes of a gradient, but not always those of about 10%.", "Where the asymmetry is near 1, Vzz's sign and axis say little.", "The remaining notes are on the crystal's structure and ground state.", "At its size, the gap in r²SCAN+rVV10 is typically 20 to 40% too narrow, by our tests, and can be under half the real one."]}, "run_times": {"this_property": ["r²SCAN+rVV10 single point with electric field gradients (10 atoms, 162 k-points): 30 s on 4 vCPUs (AMD EPYC).", "r²SCAN+rVV10 single point (10 atoms, 162 k-points): 37 s on 4 vCPUs (AMD EPYC).", "Together these used 4.5 vCPU-minutes."]}}